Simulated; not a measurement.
{"material": "amorphous Hf₅₁Nb₂₈Si₁₆Al₅ oxide", "family": "amorphous high-κ oxides", "design": {"base": "Hf", "second": "Al", "second_percent": 5, "third": "Si", "third_percent": 16, "fourth": "Nb", "fourth_percent": 28, "nitrogen": 0}, "nominal_atomic_percent": {"Al": 1.61, "Hf": 16.37, "Nb": 8.99, "O": 67.9, "Si": 5.14}, "method": "One cell of this glass, which learned potentials quenched from the melt and DFT then relaxed. One cell's values scatter about the glass's. Springs kept the hot anions from pairing. So fast a quench leaves more disorder than a real glass has, and the composition may really crystallise or unmix. VASP then calculated the cells in r²SCAN+rVV10 at one k-point, without spin. A cell counts as relaxed if no force is over 0.15 eV/Å. A learned potential proposes how the ions follow a strain or a field, and directions in which it slides are pinned. That can leave one cell's modulus a fifth too high. The moduli are Voigt's averages, an upper bound. Neighbours are counted within 1.32 times the cation's usual distance to its three nearest anions, and their means are over the cations. The mean bond length averages each kind of bond's median. The formation energy is from the elements' crystals and molecules, whose runs had their own cutoff and k-meshes, with no correction. The electrons' responses are plain r²SCAN's. The spectrum is of independent electrons on a finer mesh, with the empty bands raised by HSE06's shift. Tauc's line is fitted where α is 30,000 to 200,000 per cm, and no gap is given where it ends well below the cells' lowest transitions. The index is at 633 nm, from ε∞ in a finite field, with that spectrum's dispersion.", "check_against_measurements": {"summary": "Against measurements on dense films and bulk glasses of oxides and oxynitrides, this method's mean error, and its root-mean-square error in a change, were: density 1% low and 5% (45 cases); Young's modulus 18% low and 21% (29 cases); index 1% high and 3% (34 cases); dielectric constant κ 3% low and 37% (76 cases); Tauc gap 13% low and 23% (31 cases, and 1 with no value). Over amorphous materials of all sorts, they were 1% high and 2% for 50 bond lengths, and 1% high and 13% for 53 coordination numbers. No formation energy or thermal conductivity was compared.", "properties": {"density": {"bar": "met", "least_change_taken_as_resolved": "12%"}, "Young's modulus": {"bar": "missed, with an error in a change of 21% (23% among films), against a bar of 11% and 64% for predicting no change", "least_change_taken_as_resolved": "26%"}, "refractive index": {"bar": "missed, with an error in a change of 4.1% among films, against a bar of 3.5% and 19% for predicting no change", "least_change_taken_as_resolved": "7%"}, "dielectric constant κ": {"bar": "missed, with an error in a change of 37% (45% among films), against a bar of 15% and 90% for predicting no change", "least_change_taken_as_resolved": "57%"}, "Tauc gap": {"bar": "missed, with an error in a change of 23%, against a bar of 9% and 39% for predicting no change", "least_change_taken_as_resolved": "26%"}, "mean bond length": {"bar": "missed, with an error in a change of 2.7% among films, against a bar of 2% and 22% for predicting no change", "least_change_taken_as_resolved": "4%"}, "mean coordination number": {"bar": "missed, with an error in a change of 13% (15% among films), against a bar of 10% and 69% for predicting no change", "least_change_taken_as_resolved": "17%"}}}, "atoms_in_the_cell": {"Al": 2, "Hf": 16, "Nb": 8, "O": 65, "Si": 5}, "density_g_per_cm3": 6.402, "youngs_modulus_gpa": 110.828, "mean_coordination": 5.677, "mean_bond_length_angstrom": 1.994, "formation_energy_ev_per_atom": -3.306, "static_dielectric_constant": 14.257, "refractive_index": 1.98, "tauc_gap_ev": 4.647, "bulk_modulus_gpa": 89.217, "shear_modulus_gpa": 42.858, "electronic_dielectric_constant": 3.792, "hse06_gap_between_levels_at_gamma_ev": 4.704, "failures": [], "structure_from_the_learned_potential": {"cubic_cell_side_angstrom": 10.841, "positions_angstrom": {"Al": [[10.513, 3.835, 5.829], [5.233, 8.315, 6.247]], "Hf": [[7.624, 3.541, 4.545], [10.052, 5.89, 3.187], [4.566, 1.692, 2.84], [9.961, 1.002, 4.942], [5.692, 6.956, 9.917], [7.372, 7.324, 1.998], [6.114, 10.021, 1.463], [8.0, 8.953, 4.871], [2.746, 6.026, 1.006], [4.461, 5.515, 4.356], [0.365, 8.954, 4.385], [5.825, 3.536, 7.493], [2.591, 4.557, 6.935], [8.6, 1.34, 7.867], [5.793, 4.438, 1.624], [1.811, 3.695, 3.353]], "Nb": [[3.412, 3.3, 10.308], [2.207, 9.903, 6.542], [8.766, 4.77, 0.224], [2.714, 9.326, 2.481], [1.261, 8.705, 10.253], [10.609, 7.032, 7.075], [8.259, 2.217, 1.703], [5.464, 0.673, 6.207]], "O": [[6.846, 9.019, 3.102], [2.647, 2.078, 2.672], [1.135, 7.167, 0.35], [5.539, 3.448, 3.573], [9.7, 8.291, 5.901], [8.661, 1.972, 3.628], [5.74, 8.082, 0.822], [8.903, 6.232, 7.318], [4.563, 5.234, 0.166], [6.24, 9.736, 5.575], [6.45, 5.629, 8.34], [5.988, 10.635, 10.418], [0.468, 7.031, 4.041], [3.165, 7.571, 2.287], [5.937, 6.075, 2.888], [9.342, 2.592, 6.285], [4.075, 9.848, 6.614], [10.441, 1.572, 8.683], [7.001, 5.877, 0.352], [3.555, 4.86, 2.545], [0.861, 5.028, 2.274], [3.549, 7.216, 10.082], [6.709, 0.088, 7.86], [4.57, 2.748, 0.898], [2.479, 9.609, 0.434], [9.072, 0.697, 0.976], [0.863, 9.416, 2.469], [1.76, 0.365, 7.797], [10.615, 9.755, 10.632], [1.456, 2.961, 7.371], [8.765, 0.112, 6.237], [4.293, 10.535, 2.23], [4.397, 7.259, 5.119], [6.53, 1.154, 2.103], [7.395, 2.782, 8.42], [2.513, 4.763, 4.894], [6.892, 7.461, 6.241], [6.635, 2.182, 5.855], [9.22, 6.318, 1.368], [4.7, 7.623, 7.884], [0.769, 10.801, 5.458], [4.012, 3.954, 8.634], [4.522, 4.534, 6.19], [8.452, 10.555, 9.488], [7.233, 3.286, 0.422], [8.156, 9.118, 0.871], [9.549, 4.916, 9.557], [7.056, 4.78, 6.078], [7.747, 4.163, 2.627], [4.431, 1.039, 4.712], [2.533, 9.451, 4.386], [0.475, 5.217, 6.582], [0.48, 2.789, 4.604], [9.492, 10.068, 3.95], [8.531, 7.262, 3.694], [1.292, 8.283, 6.294], [2.071, 4.393, 10.804], [2.193, 1.972, 9.714], [6.801, 8.454, 9.14], [2.372, 8.855, 8.509], [9.71, 3.326, 1.116], [4.68, 1.774, 7.465], [9.411, 4.648, 4.651], [0.005, 7.756, 8.689], [2.377, 6.27, 7.879]], "Si": [[3.23, 7.465, 8.495], [7.331, 6.109, 7.029], [9.111, 10.164, 0.122], [1.178, 1.749, 8.426], [6.856, 10.057, 9.204]]}}, "structure_relaxed_by_dft": {"cubic_cell_side_angstrom": 10.783, "positions_angstrom": {"Al": [[10.496, 3.761, 5.828], [5.198, 8.291, 6.202]], "Hf": [[7.584, 3.528, 4.536], [9.989, 5.857, 3.205], [4.534, 1.692, 2.823], [9.9, 0.98, 4.865], [5.637, 6.92, 9.901], [7.355, 7.286, 2.004], [6.12, 9.991, 1.467], [7.97, 8.961, 4.884], [2.671, 5.983, 1.025], [4.418, 5.475, 4.317], [0.38, 8.888, 4.355], [5.785, 3.546, 7.471], [2.564, 4.519, 6.895], [8.499, 1.311, 7.784], [5.759, 4.423, 1.606], [1.788, 3.642, 3.295]], "Nb": [[3.374, 3.274, 10.255], [2.186, 9.857, 6.512], [8.747, 4.758, 0.21], [2.739, 9.248, 2.467], [1.295, 8.676, 10.207], [10.572, 6.996, 7.051], [8.225, 2.224, 1.677], [5.398, 0.686, 6.187]], "O": [[6.864, 8.999, 3.086], [2.613, 2.025, 2.591], [1.099, 7.15, 0.375], [5.519, 3.446, 3.573], [9.669, 8.267, 5.885], [8.594, 1.963, 3.593], [5.709, 8.054, 0.835], [8.861, 6.221, 7.31], [4.52, 5.215, 0.163], [6.162, 9.714, 5.496], [6.402, 5.599, 8.31], [5.972, 10.572, 10.356], [0.491, 6.95, 4.092], [3.193, 7.482, 2.32], [5.906, 6.048, 2.889], [9.275, 2.542, 6.234], [4.059, 9.815, 6.614], [10.319, 1.565, 8.641], [6.963, 5.854, 0.359], [3.537, 4.78, 2.515], [0.88, 5.044, 2.254], [3.485, 7.172, 10.033], [6.651, 0.066, 7.801], [4.56, 2.732, 0.889], [2.545, 9.562, 0.444], [9.02, 0.701, 0.94], [0.884, 9.298, 2.431], [1.698, 0.344, 7.784], [10.618, 9.773, 10.556], [1.371, 2.921, 7.265], [8.651, 0.063, 6.127], [4.314, 10.473, 2.268], [4.351, 7.215, 5.108], [6.496, 1.181, 2.096], [7.34, 2.763, 8.396], [2.482, 4.674, 4.856], [6.863, 7.464, 6.223], [6.605, 2.175, 5.844], [9.188, 6.292, 1.369], [4.686, 7.588, 7.846], [0.749, 10.736, 5.437], [3.95, 3.955, 8.583], [4.49, 4.507, 6.152], [8.423, 10.472, 9.393], [7.21, 3.281, 0.398], [8.152, 9.048, 0.841], [9.522, 4.897, 9.478], [7.018, 4.784, 6.047], [7.722, 4.161, 2.603], [4.339, 1.108, 4.722], [2.539, 9.423, 4.373], [0.474, 5.181, 6.55], [0.463, 2.724, 4.543], [9.478, 10.008, 3.873], [8.508, 7.222, 3.706], [1.314, 8.224, 6.263], [2.026, 4.356, 10.754], [2.132, 1.983, 9.645], [6.789, 8.371, 9.086], [2.383, 8.828, 8.464], [9.7, 3.324, 1.108], [4.639, 1.776, 7.478], [9.386, 4.588, 4.646], [0.033, 7.734, 8.662], [2.349, 6.244, 7.817]], "Si": [[3.215, 7.426, 8.439], [7.292, 6.104, 7.011], [9.093, 10.109, 0.087], [1.109, 1.738, 8.373], [6.826, 9.972, 9.141]]}}, "run_times": ["melt and quench on the learned potential PET-MAD-S 1.6 (with VASP's single points, to correct its pressure), 6 runs (96 to 103 atoms): 3,744 to 7,792 s each on 4 vCPUs (AMD EPYC, Intel Xeon).", "r²SCAN+rVV10 relaxation in VASP, 6 runs (96 to 103 atoms): 332 to 2,267 s each on 16 vCPUs (AMD EPYC, Intel Xeon).", "r²SCAN response to a field in VASP, 4 runs (96 to 103 atoms): 1,593 to 3,016 s each on 16 vCPUs (AMD EPYC, Intel Xeon).", "r²SCAN response to a field in VASP (again, by damped steps, as the Born charges had missed their sum rule) (97 atoms): 5,295 s on 16 vCPUs (AMD EPYC).", "r²SCAN+rVV10 force constants in VASP, 4 runs (96 to 103 atoms): 659 to 1,319 s each on 16 vCPUs (AMD EPYC).", "r²SCAN+rVV10 elastic constants in VASP, 6 runs (96 to 103 atoms): 1,036 to 1,570 s each on 16 vCPUs (AMD EPYC).", "HSE06 levels in VASP, 4 runs (96 to 103 atoms): 246 to 378 s each on 16 vCPUs (AMD EPYC, Intel Xeon).", "r²SCAN optical spectrum in VASP, 4 runs (96 to 103 atoms): 970 to 1,243 s each on 16 vCPUs (AMD EPYC)."]}